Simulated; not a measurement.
{"formula": "Gd2InSbO7", "space_group": "Imma", "property": "relaxed structure and formation energy", "method": {"name": "r²SCAN", "program": "dft", "known_error": "On oxides and halides in our tests, it missed measured formation enthalpies by 0.07 eV per atom and volumes by 1% on average. Its competing phases and elements may have used any of our builds. Put on one zero, their energies agreed within 0.13 meV per atom in nine of ten, but about one magnetic run in fifty ended in another state."}, "notes": ["A learned potential took the relaxation's first steps, and DFT finished it. No distortion of lower symmetry was looked for, except any that an order of spins or orbitals brings, so the crystal may be unstable against one.", "The values with spin–orbit coupling rest on a further run, with no atom moved and the spins started along c. All the others leave it out.", "The hull is built from a list of measured and predicted phases of these elements, in the same method. Most of those were relaxed by a learned potential and then loosely by DFT, which in a few left the potential's cell as it was.", "A label such as Gd1 counts that element's sites, in the structure's order.", "Our list of phases has no other structure of this formula, so none was compared.", "The relaxed crystal is itself among the listed phases, one from the Materials Project.", "The gap in r²SCAN is typically 20 to 30% too narrow, by our tests.", "r²SCAN can choose the wrong magnetic order, or give one to a crystal that really has none."], "values": {"formation_energy_eV_per_atom": -2.718, "energy_above_hull_meV_per_atom": 0, "cohesive_energy_eV_per_atom": 5.71, "band_gap_eV": 3.02, "gap_is_direct": true, "least_direct_gap_eV": 3.02, "density_g_per_cm3": 7.6, "volume_Å3_per_atom": 13.17, "magnetic_order": "ferrimagnetic", "kind_of_order_is_decided_in_this_method": true, "net_moment_μB_per_formula_unit": 0.0, "formation_energy_with_spin_orbit_eV_per_atom": -2.713, "band_gap_with_spin_orbit_eV": 3.02, "dimensions_of_bonding": 3, "is_polar": false, "nearest_neighbours_Å": {"Sb–O": 1.97, "In–O": 2.13, "Gd–O": 2.23}, "neighbours": {"Gd1 and Gd2": "8 O at 2.23 to 2.67 Å", "In": "6 O (2 at 2.13 and 4 at 2.17 Å) [InO₆ octahedron, angles 78 to 102°]", "Sb": "6 O (4 at 1.97 and 2 at 2.00 Å) [SbO₆ octahedron, angles 82 to 98°]", "O1": "4 Gd (2 at 2.23 and 2 at 2.31 Å)", "O2": "2 Sb at 2.00 Å (140° apart) and 2 Gd at 2.67 Å", "O3": "2 In at 2.13 Å (119° apart) and 2 Gd at 2.43 Å", "O4": "1 Sb at 1.97 Å, 1 In at 2.17 Å (Sb–O–In 127°) and 2 Gd at 2.48 and 2.58 Å"}, "shortest_distances_of_other_pairs_Å": {"Gd–Gd": 3.67, "Gd–Sb": 3.67, "In–In": 3.67, "Gd–In": 3.71, "In–Sb": 3.71, "Sb–Sb": 3.76}, "lowest_mixture_of_other_formulas": [{"formula": "Gd3SbO7", "space_group": "Cmcm", "share_of_atoms": 0.5, "formation_energy_eV_per_atom": -3.157, "structure_is_from": "the Materials Project"}, {"formula": "GdSbO4", "space_group": "P2_1/c", "share_of_atoms": 0.273, "formation_energy_eV_per_atom": -2.573, "structure_is_by_analogy": true}, {"formula": "In2O3", "space_group": "Ia-3", "share_of_atoms": 0.227, "formation_energy_eV_per_atom": -1.851, "structure_is_from": "the Materials Project"}], "energy_above_that_mixture_meV_per_atom": -17}, "measured": ["Measured on Gd2InSbO7 (cubic pyrochlore, Fd-3m): band gap 2.9 eV (powder, UV-visible absorption)."], "structure": {"cell": {"a": 7.346, "b": 7.518, "c": 10.493}, "sites": [["Gd", "4a", 0, 0, 0], ["Gd", "4c", 0.25, 0.25, 0.25], ["In", "4d", 0.25, 0.25, 0.75], ["Sb", "4b", 0, 0, 0.5], ["O", "4e", 0, 0.25, 0.1287], ["O", "4e", 0, 0.25, 0.4345], ["O", "4e", 0, 0.25, 0.8534], ["O", "16j", 0.1991, 0.0251, 0.6247]], "relaxed_in": "r²SCAN", "before_relaxation": {"source": "a calculated one from the Materials Project", "space_group": "Imma", "cell": {"a": 7.349, "b": 7.52, "c": 10.5}, "sites": [["Gd", "4a", 0, 0, 0], ["Gd", "4c", 0.25, 0.25, 0.25], ["In", "4d", 0.25, 0.25, 0.75], ["Sb", "4b", 0, 0, 0.5], ["O", "4e", 0, 0.25, 0.1287], ["O", "4e", 0, 0.25, 0.4347], ["O", "4e", 0, 0.25, 0.8537], ["O", "16j", 0.1992, 0.0249, 0.6247]]}}, "notes_on_the_results": {"notes": ["Through its 8 O, Gd1 shares edges with 6 Gd, 4 In and 2 Sb. Through its 8 O, Gd2 shares edges with 6 Gd, 2 In and 4 Sb. Through its 6 O, In shares edges with 6 Gd, and corners with 2 In (In–O–In 119°) and 4 Sb. Through its 6 O, Sb shares edges with 6 Gd, and corners with 4 In and 2 Sb (Sb–O–Sb 140°).", "The formation energy is relative to ferromagnetic hcp Gd, tetragonal In, rhombohedral Sb and O₂ molecules.", "Its opposed Gd moments are equal, as in an antiferromagnet, and it counts as ferrimagnetic only because no symmetry relates their sites.", "The band gap is direct, at Γ. Both edges of the gap belong to the spin of the positive moments."]}, "run_times": {"relaxation_and_ground_state": ["The learned potential PET-OMat, first guess at the structure, which DFT may not use (22 atoms): 10 s on 4 vCPUs (Intel Xeon).", "r²SCAN single point, 16 runs (spin-polarised): from 10 s (22 atoms, 3×3×3 k-mesh, light settings) to 1.7 min (22 atoms, 5×5×5 k-mesh) on 4 vCPUs, summing to 8.9 min.", "r²SCAN relaxation (22 atoms, 3×3×3 k-mesh, spin-polarised, 6 steps): 25 s on 4 vCPUs (Intel Xeon 6975P-C).", "r²SCAN single point with band energies (22 atoms, 5×5×5 k-mesh, bands at 54 k-points, spin-polarised): 25 s on 16 vCPUs (AMD EPYC).", "r²SCAN single point with band energies (22 atoms, 5×5×5 k-mesh, bands at 4 k-points, spin-polarised): 28 s on 4 vCPUs (Intel Xeon 6975P-C).", "r²SCAN single point with band energies (22 atoms, 3×3×3 k-mesh, bands at 10 k-points, spin-polarised): 29 s on 4 vCPUs (Intel Xeon 6975P-C).", "r²SCAN+SOC single point with band energies (22 atoms, 3×3×3 k-mesh, bands at 10 k-points): 10 min on 4 vCPUs (AMD EPYC 9R45).", "Together these used 89 vCPU-minutes."]}}